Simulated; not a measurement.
{"formula": "CsScH2As2O8", "space_group": "P-1", "property": "band gap under pressure", "method": {"name": "r²SCAN, from cells of slightly less and more volume with the shape and atoms relaxed, at 0 K", "program": "dft", "known_error": "In our tests of r²SCAN on nine mostly stiff crystals without moments, the gap's dE/d ln V was on average 1.0 eV from the measured one and its dE/dP 7 meV per GPa, though a soft crystal's error per GPa can be many times that."}, "notes": ["The remaining notes are on the crystal's structure and ground state.", "The gap in r²SCAN is typically 20 to 30% too narrow, by our tests."], "structure": {"cell": {"a": 7.513, "b": 9.413, "c": 10.084, "alpha": 65.41, "beta": 70.81, "gamma": 70.26}, "sites": [["Cs", "1a", 0, 0, 0], ["Cs", "2i", 0.1252, 0.1652, 0.5273], ["Sc", "1h", 0.5, 0.5, 0.5], ["Sc", "2i", 0.2952, 0.278, 0.0557], ["H", "2i", 0.1036, 0.7353, 0.7444], ["H", "2i", 0.2252, 0.5529, 0.2884], ["H", "2i", 0.4235, 0.9554, 0.7724], ["As", "2i", 0.0455, 0.4445, 0.7807], ["As", "2i", 0.4077, 0.649, 0.7845], ["As", "2i", 0.4184, 0.8775, 0.2327], ["O", "2i", 0.0658, 0.3692, 0.2145], ["O", "2i", 0.0957, 0.307, 0.9411], ["O", "2i", 0.1035, 0.63, 0.2616], ["O", "2i", 0.2091, 0.7903, 0.7174], ["O", "2i", 0.2403, 0.4565, 0.6404], ["O", "2i", 0.2429, 0.0485, 0.2071], ["O", "2i", 0.3248, 0.5104, 0.9396], ["O", "2i", 0.3502, 0.7357, 0.3933], ["O", "2i", 0.3856, 0.0743, 0.7506], ["O", "2i", 0.4374, 0.4248, 0.3482], ["O", "2i", 0.4803, 0.8187, 0.0854], ["O", "2i", 0.4886, 0.2359, 0.1885]], "relaxed_in": "r²SCAN", "starting_structure": "a measured one from the Crystallography Open Database"}, "values": {"gap_slope_with_pressure_meV_per_GPa": 75.2, "gap_slope_with_log_volume_eV": -3.3, "least_direct_gap_slope_with_log_volume_eV": -3.58, "hydrostatic_bulk_modulus_GPa": 43.9}, "ground_state": {"method": "r²SCAN", "program": "dft", "energy_above_hull_meV_per_atom": 0, "band_gap_eV": 4.89, "magnetic_order": "none"}, "notes_on_the_results": {"notes": ["With 2% less and more volume (steps of 0.02 in ln V), and the shape and atoms relaxed, the pressure changes by +0.93 and −0.83 GPa, which is a bulk modulus of 43.9 GPa. Each 1% of volume changes a by 0.45%, b by 0.23% and c by 0.33%, and the angles too.", "The r²SCAN gap changes by +66 meV when squeezed and by −67 meV when stretched, so dE/d ln V is −3.30 eV and dE/dP is 75.2 meV per GPa.", "The least direct gap changes by +71 meV when squeezed and by −72 meV when stretched, so its dE/d ln V is −3.58 eV and its dE/dP is 81.6 meV per GPa."]}, "run_times": {"this_property": ["r²SCAN relaxation in a fixed cell, 11 runs (42 atoms, 80 k-points): from 71 s (3 steps) to 4.3 min (6 steps) on 16 vCPUs (Intel Xeon), summing to 29 min.", "r²SCAN single point with band energies, 3 runs (42 atoms, 3×3×3 k-mesh, bands at 66 k-points): 29 to 65 s each on 16 vCPUs (Intel Xeon), summing to 2.4 min.", "Together these used 8.3 vCPU-hours."]}}